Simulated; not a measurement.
{"formula": "Li4CuZnGa2", "space_group": "P-4m2", "property": "relaxed structure and formation energy", "method": {"name": "r²SCAN", "program": "dft", "known_error": "On alloys and other crystals with few anions or none in our tests, it missed measured formation enthalpies by 0.05 eV per atom and volumes by 1.5% on average. Its competing phases and elements may have used any of our builds. Put on one zero, their energies agreed within 0.13 meV per atom in nine of ten, but about one magnetic run in fifty ended in another state."}, "notes": ["A learned potential took the relaxation's first steps, and DFT finished it. No distortion of lower symmetry was looked for, except any that an order of spins or orbitals brings, so the crystal may be unstable against one.", "The hull is built from a list of measured and predicted phases of these elements, in the same method. Most of those were relaxed by a learned potential and then loosely by DFT, which in a few left the potential's cell as it was.", "In our tests the cohesive energies of 22 transition metals missed by 0.4 eV per atom on average, and a compound carries its elements' errors in proportion.", "The states at the Fermi level are averaged over about 0.1 eV.", "A label such as Li1 counts that element's sites, in the structure's order.", "The formation energy is relative to bcc Li, fcc Cu, hcp Zn and α-Ga.", "Our list of phases has no other structure of this formula, so none was compared."], "structure": {"cell": {"a": 4.26, "c": 6.047}, "sites": [["Li", "1a", 0, 0, 0], ["Li", "1c", 0.5, 0.5, 0.5], ["Li", "2g", 0, 0.5, 0.2422], ["Cu", "1b", 0.5, 0.5, 0], ["Zn", "1d", 0, 0, 0.5], ["Ga", "2g", 0, 0.5, 0.7614]], "relaxed_in": "r²SCAN", "before_relaxation": {"source": "a calculated one from the Open Quantum Materials Database", "space_group": "P-4m2", "cell": {"a": 4.285, "c": 6.069}, "sites": [["Li", "1a", 0, 0, 0], ["Li", "1c", 0.5, 0.5, 0.5], ["Li", "2g", 0, 0.5, 0.2434], ["Cu", "1b", 0.5, 0.5, 0], ["Zn", "1d", 0, 0, 0.5], ["Ga", "2g", 0, 0.5, 0.7644]]}}, "values": {"formation_energy_eV_per_atom": -0.29, "energy_above_hull_meV_per_atom": 1, "cohesive_energy_eV_per_atom": 2.46, "band_gap_eV": 0.0, "states_at_fermi_level_per_eV_per_atom": 0.26, "unenhanced_sommerfeld_coefficient_mJ_per_K2_per_mol_of_atoms": 0.62, "density_g_per_cm3": 4.48, "volume_Å3_per_atom": 13.71, "magnetic_order": "none", "dimensions_of_bonding": 3, "is_polar": false, "nearest_neighbours_Å": {"Cu–Ga": 2.57, "Li–Ga": 2.57, "Li–Li": 2.58, "Li–Zn": 2.64}, "neighbours": {"Li1": "4 Ga at 2.57 Å, 4 Li at 2.58 Å, 4 Cu at 3.01 Å and 2 Zn at 3.02 Å", "Li2": "4 Li at 2.64 Å, 4 Ga at 2.65 Å, 4 Zn at 3.01 Å and 2 Cu at 3.02 Å", "Li3": "4 Li (2 at 2.58 and 2 at 2.64 Å), 2 Cu at 2.58 Å, 2 Zn at 2.64 Å and 5 Ga (1 at 2.91 and 4 at 3.01 Å)", "Cu": "4 Ga at 2.57 Å and 10 Li (4 at 2.58, 4 at 3.01 and 2 at 3.02 Å)", "Zn": "10 Li (4 at 2.64, 4 at 3.01 and 2 at 3.02 Å) and 4 Ga at 2.65 Å", "Ga": "9 Li at 2.57 to 3.01 Å, 2 Cu at 2.57 Å and 2 Zn at 2.65 Å"}, "lowest_mixture_of_other_formulas": [{"formula": "Li2CuGa", "space_group": "F-43m", "share_of_atoms": 0.5, "formation_energy_eV_per_atom": -0.252, "structure_is_by_analogy": true}, {"formula": "Li2ZnGa", "space_group": "F-43m", "share_of_atoms": 0.5, "formation_energy_eV_per_atom": -0.331, "structure_is_by_analogy": true}], "energy_above_that_mixture_meV_per_atom": 1}, "notes_on_the_results": {"notes": ["The relaxed crystal is itself among the listed phases, one from OQMD.", "No moments survive from a start with parallel spins."]}, "run_times": {"relaxation_and_ground_state": ["The learned potential PET-MAD, first guess at the structure, which DFT may not use (8 atoms): 12 s on 4 vCPUs (Intel Xeon).", "r²SCAN single point, 4 runs (8 atoms): from 8 s (256 k-points, light settings) to 22 s (768 k-points) on 4 vCPUs (Intel Xeon), summing to 60 s.", "r²SCAN relaxation (8 atoms, 360 k-points, 5 steps): 17 s on 4 vCPUs (Intel Xeon).", "r²SCAN relaxation (8 atoms, 768 k-points, 4 steps): 9 s on 16 vCPUs (Intel Xeon).", "r²SCAN single point with band energies (8 atoms, 392 k-points, bands at 193 k-points): 19 s on 4 vCPUs (Intel Xeon).", "Together these used 9.6 vCPU-minutes."]}}